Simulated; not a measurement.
{"formula": "DyWO4Cl", "space_group": "C2/m", "property": "lattice thermal conductivity", "of": {"temperature_K": 300}, "method": {"name": "the phonons' Boltzmann equation with three-phonon, four-phonon and isotope scattering, and wave-like tunnelling between branches, on forces from r²SCAN", "program": "Our DFT code, phono3py 4.13 and FourPhonon 1.3, with our own scripts for the force constants", "known_error": "In our test of r²SCAN near 300 K on 7 crystals with such strongly damped phonons, it was typically a factor of 1.4 from the measured value, and mostly too low."}, "notes": ["The crystal is taken as perfectly ordered, and any mixing of its elements on one kind of site, as in a solid solution, would usually lower the conductivity, and greatly if their masses differ widely.", "The conductivity is a mean over directions, for the perfect lattice as it is at 0 K, whether or not that survives to this temperature.", "The force constants were fitted to the forces in 100 randomly displaced supercells, with Born charges found by perturbation theory in our DFT code with r²SCAN.", "The strongest bonds set the cubic forces' share, which says little of a loosely held atom.", "The carriers' medians are weighted by the heat that each mode carries, and that of the free path needn't be the product of the other two. These medians follow whichever modes still carry the heat, so more scattering can raise them.", "Branches are counted from the lowest at each wavevector.", "The phonons' mesh has 630 wavevectors, and a listed mode's share of the heat is that of all its equivalent wavevectors together. The modes nearest Γ also stand for the longer waves that the mesh misses, so their shares, and those of the lowest frequencies, depend on the mesh. The four-phonon rates are sampled at random, so the lifetime and share of a mode that is scattered mostly that way can be far off.", "Tunnelling between branches is in the conductivity, and is left out of the shares of the heat and of the medians.", "The 4f levels of Dy, which scatter phonons and hold heat in a real crystal, are left out.", "Wavevectors q are in the reciprocal axes of the conventional cell.", "Our tests of these vibrations against measurement had no crystal with a partly filled 4f shell in the core.", "The values leave out spin–orbit coupling.", "The remaining notes are on the crystal's structure and ground state.", "Dy is calculated as trivalent, with its 4f electrons held in the core, so their moment and levels are left out. Its PAW file is pslibrary's, regenerated with an added f projector that was set by agreement with VASP.", "The gap in r²SCAN is usually too narrow, but the 4f levels that are left out, above all Pr's and Tb's, can really lie inside a wide gap, and make the real one narrower still.", "The ground state's values with spin–orbit coupling are our DFT code's without it, plus the changes that VASP finds in r²SCAN, since our DFT code can't add it with our PAW files that hold 4f electrons in the core."], "caution": "Some of these results are doubtful; see the notes after them.", "values": {"conductivity_W_per_m_K": 1.8, "conductivity_by_axis_W_per_m_K": {"a": 1.6, "b": 1.6, "c": 1.9}, "principal_conductivities_W_per_m_K": [1.6, 1.6, 2.1], "isotopically_pure_conductivity_W_per_m_K": 1.8, "conductivity_in_100_nm_grains_W_per_m_K": 1.5, "conductivity_by_axis_within_one_100_nm_grain_W_per_m_K": {"a": 1.4, "b": 1.4, "c": 1.7}, "frequency_below_which_heat_is_carried_in_100_nm_grains_cm-1": {"50%": 48, "90%": 240}, "percent_of_heat_by_the_lowest_three_branches_in_100_nm_grains": 67, "lattice_thermal_diffusivity_mm2_per_s": 0.94, "isochoric_heat_capacity_MJ_per_m3_K": 1.89, "heat_carriers": {"median_free_path_nm": 12, "median_speed_km_per_s": 2.3, "median_lifetime_ps": 4.8, "percent_of_heat_capacity_that_carries_half_the_heat": 1.2}, "frequency_below_which_heat_is_carried_cm-1": {"50%": 41, "90%": 210}, "percent_of_heat_by_frequency_cm-1": {"0 to 50": 60, "50 to 100": 20, "100 to 150": 5, "150 to 200": 3, "200 to 250": 3, "250 to 300": 2, "300 to 350": 3, "over 350": 3}, "percent_of_heat_by_branch": {"1": 24, "2": 34, "3": 14, "4": 2, "5": 3, "6": 1, "7 to 42": 21}, "modes_that_carry_the_most_heat": [{"branch": 2, "at": "q = (0, 0, 1/9)", "equivalent_wavevectors": 2, "frequency_cm-1": 14, "speed_km_per_s": 2.6, "lifetime_ps": 62, "percent_of_heat": 2.5}, {"branch": 2, "at": "q = (1/5, 0, 0)", "equivalent_wavevectors": 2, "frequency_cm-1": 15, "speed_km_per_s": 2.3, "lifetime_ps": 55, "percent_of_heat": 2.1}, {"branch": 2, "at": "q = (0, 1/7, 0)", "equivalent_wavevectors": 2, "frequency_cm-1": 11, "speed_km_per_s": 1.6, "lifetime_ps": 94, "percent_of_heat": 1.8}, {"branch": 3, "at": "q = (0, 1/7, 0)", "equivalent_wavevectors": 2, "frequency_cm-1": 33, "speed_km_per_s": 4.6, "lifetime_ps": 11, "percent_of_heat": 1.7}, {"branch": 2, "at": "q = (1/5, 1/7, −1/9)", "equivalent_wavevectors": 4, "frequency_cm-1": 30, "speed_km_per_s": 3.0, "lifetime_ps": 16, "percent_of_heat": 1.6}, {"branch": 3, "at": "q = (1/5, 0, 0)", "equivalent_wavevectors": 2, "frequency_cm-1": 35, "speed_km_per_s": 4.9, "lifetime_ps": 9.1, "percent_of_heat": 1.6}, {"branch": 2, "at": "q = (1/5, 1/7, 0)", "equivalent_wavevectors": 4, "frequency_cm-1": 30, "speed_km_per_s": 3.0, "lifetime_ps": 14, "percent_of_heat": 1.5}, {"branch": 2, "at": "q = (0, 1/7, 1/9)", "equivalent_wavevectors": 4, "frequency_cm-1": 25, "speed_km_per_s": 3.4, "lifetime_ps": 11, "percent_of_heat": 1.5}], "heat_capacity_weighted_anharmonic_linewidth_percent_of_frequency": 4.4, "cubic_forces_at_classical_thermal_displacements_percent_of_harmonic": 14, "four_phonon_percent_of_heat_carrying_phonons_scattering": 20, "tunnelling_percent_of_conductivity": 17}, "structure": {"cell": {"a": 10.259, "b": 7.243, "c": 6.844, "beta": 107.53}, "sites": [["Dy", "4i", 0.2231, 0, 0.1132], ["W", "4i", 0.3631, 0, 0.733], ["O", "4i", 0.2968, 0, 0.4648], ["O", "4i", 0.4564, 0, 0.1948], ["O", "8j", 0.2005, 0.3095, 0.1552], ["Cl", "4i", 0.0095, 0, 0.7644]], "relaxed_in": "r²SCAN", "starting_structure": "a calculated one from the Materials Project"}, "ground_state": {"method": "r²SCAN", "program": "our DFT code", "energy_above_hull_meV_per_atom": 0, "magnetic_order_without_4f_moments": "none"}, "notes_on_the_results": {"notes": ["The direction of the lowest principal value lies 22° from a.", "The conductivity would be 25% higher without four-phonon scattering, and 2% lower in the relaxation-time approximation.", "Our own correction for the longest sound waves, which phono3py's mesh samples poorly, gives 9% of the conductivity.", "The grains' walls are taken to scatter every phonon. The conductivity in grains includes 0.31 W/(m K) of tunnelling, which was calculated again with the walls' scattering added to the modes' widths. The values by axis within one grain include tunnelling.", "Tunnelling isn't calculated again for the mean values without four-phonon scattering and with one isotope of each element, but is held at 0.31 W/(m K).", "By the fitted force constants, the lowest optical mode at Γ is 50 cm⁻¹, moving the atoms mostly along b, with 77% of its kinetic energy on Cl and 11% on Dy; and the lowest mode of the waves that double the cell, at the zone-boundary point q = (1, 0, 0), is 29 cm⁻¹, moving the atoms mostly along b, with 50% of its kinetic energy on W, 32% on Dy and 17% on O. Under 40 cm⁻¹ the fit can be off by tens of cm⁻¹, and can hide a weak instability. A mode can be low because its atoms are heavy, so these shares needn't show which atom is held most loosely.", "At 300 K its phonons are strongly damped. Heat then also shifts their frequencies, which is left out, and can change the value by a third or more.", "A separate calculation of its harmonic spectrum, by frozen waves, found no imaginary mode at its own wavevectors."]}, "run_times": {"this_property": ["Drawing of randomly displaced supercells: 2 s on 4 vCPUs (Intel Xeon).", "Our DFT code, r²SCAN single point, 56 runs: from 8 s (70 atoms, 4 k-points) to 20 s (70 atoms, 9 k-points) on 16 vCPUs (AMD EPYC), summing to 12 min.", "Our DFT code, r²SCAN single point, 48 runs: from 14 s (56 atoms, 2 k-points) to 29 s (42 atoms, 2×2×2 k-mesh) on 4 vCPUs (AMD EPYC), summing to 19 min.", "Our DFT code, r²SCAN DFPT permittivity and Born charges with their ground state (14 atoms, 48 k-points): 87 s on 16 vCPUs (AMD EPYC).", "phono3py and FourPhonon, phonon Boltzmann transport with three-phonon scattering and randomly sampled four-phonon processes, after a fit of force constants to given forces (14 atoms, 630 three-phonon q-points): 9.1 min on 16 vCPUs (AMD EPYC).", "Together these used 7.1 vCPU-hours."]}}